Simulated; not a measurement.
{"formula": "Zn4SeS3", "space_group": "P-43m", "property": "a dopant's or impurity's charge states, levels and formation energy", "of": {"defect": "Si on Zn's site"}, "series": ["Guests on Zn's site in Zn4SeS3 (P-43m)", "Si on Zn's site in different crystals"], "results": {"r²SCAN": {"method": {"name": "r²SCAN supercell at one k-point, searched from several starting structures in PBEsol, corrected for its size, and set against HSE06's band edges, with the energies of the states that are stable or nearly so from a larger supercell of 96 atoms", "program": "VASP 6.6.1 for the supercells and the alignment of the band edges, and our DFT code for the host's permittivities, gap in HSE06 and competing phases, with our own scripts for the search, the relaxations and the size correction", "known_error": "As it's run here, against 16 measured levels of s and p elements on a site (12 in Si or Ge), this method was 0.09 eV off on average, or 7% of the gap (34% at worst), where guessing mid-gap is 31% off. That passed our mark. It gave no value for 2 more. The tests of the method as it's run here weren't blind: the calculation, and our rules for which values count, were refined after results on those cases had been seen, though nothing was fitted to them. Formation energies were checked only for 8 interstitial 3d metals in Si, and were 0.43 eV (16%) from measured ones on average, and mostly too low.", "formation_energies": "They are VASP's, all lowered by 0.01 eV, which is our DFT code's difference from it on single points at a charge of +2, each with its own elements. That is because VASP's PAW files here are lighter."}, "values": {"host_band_gap_in_HSE06_eV": 3.03, "stable_charges": [2, 0], "further_charges_may_be_stable": true, "transition_levels": [{"charges": "+2/0", "above_valence_band_eV": 2.08, "below_conduction_band_eV": 0.96}], "formation_energy_with_fermi_level_at_valence_band_top_eV": {"+2": -1.76, "+1": 0.39, "0": 2.39, "-1": 5.51, "-2": 9.28}, "formation_energy_with_fermi_level_in_mid_gap_eV": 1.27, "growth_for_these_energies": {"favours_the_defect": "most", "chemical_potentials_from_elements_at_0_K_eV": {"Si": 0.0, "Zn": -0.83}, "in_equilibrium_with": ["the phases into which the crystal would decompose, in its place", "elemental Si", "solid SiS₂ from the Materials Project", "solid ZnS from the Materials Project"]}, "capture_of_a_carrier": {"charge_before": 0, "captures": "hole", "zero_phonon_line_eV": 2.0, "relaxation_energy_eV": 0.78, "mean_phonon_energy_meV": 31, "huang_rhys_factor": 25.0, "classical_barrier_to_nonradiative_capture_eV": 0.48, "emission_peak_if_radiative_eV": 1.22, "emission_width_at_300_K_eV": 0.5}}, "bader_charges": {"method": "Bader's partition of r²SCAN's density in our DFT code, on VASP's structures and spins, in units of e. They are usually much smaller than formal charges.", "by_the_cell's_charge": {"+2": {"guest": 2.56, "atom_that_it_replaces": 0.93, "nearest_neighbours": [{"element": "Se", "count": 1, "mean_charge": -0.99, "in_the_perfect_crystal": -0.84}, {"element": "S", "count": 3, "mean_charge": -1.16, "in_the_perfect_crystal": -0.97}]}, "0": {"guest": 0.96, "atom_that_it_replaces": 0.93, "nearest_neighbours": [{"element": "Se", "count": 1, "mean_charge": -0.83, "in_the_perfect_crystal": -0.84}, {"element": "S", "count": 3, "mean_charge": -0.98, "in_the_perfect_crystal": -0.97}]}}}, "second_code": {"method": "Our DFT code repeated the stable states in r²SCAN as single points on VASP's structures and spins, with its own PAW files and its own energies of the elements. It then searched each for a lower electronic state, with the spin free and the atoms held. The structures, the band edges, any change in a larger supercell and any hydrogen-like estimate are taken from the first calculation, so those aren't checked.", "levels_above_valence_band": {"(+2/0)": {"VASP_eV": 2.08, "dft_eV": 2.08, "difference_as_percent_of_the_gap": 0.3}}, "formation_energy_from_the_elements_in_mid_gap": {"VASP_eV": 2.12, "dft_eV": 2.1, "difference_as_percent": -0.6}, "search_by_charge": {"+2": "It found no state more than 0.05 eV lower.", "0": "It found no state more than 0.05 eV lower."}}, "g0w0": {"method": "Our DFT code ran G₀W₀ from r²SCAN, without spin–orbit coupling, on the host's own cell, with a k-mesh of 3×3×3, and on the defect's closed shells, with the supercell's 48 sites and one k-point. A closed shell's quasiparticle gives the level with the atoms held, and our own code corrects that for the cell's size, taking its charge as a point. VASP's energy of the relaxation that follows is added where an electron leaves, and subtracted where one arrives. A level that takes several electrons at once is the mean of its steps. These levels weren't converged in the cell's size or checked against measurements, and a d or f level can depend strongly on the functional from which G₀W₀ starts.", "host's_gap_eV": 3.4, "levels": {"(+2/0)": {"r²SCAN's_level_as_percent_of_HSE06's_gap": 68, "G₀W₀'s_level_above_its_valence_band_eV": 2.33, "as_percent_of_its_gap": 69, "steps": [{"from_charge": 2, "to_charge": 1, "G₀W₀'s_level_with_the_atoms_held_eV": 3.37, "r²SCAN's_relaxation_energy_eV": 0.86, "change_in_a_larger_supercell_eV": -0.02}, {"from_charge": 0, "to_charge": 1, "G₀W₀'s_level_with_the_atoms_held_eV": 1.42, "r²SCAN's_relaxation_energy_eV": 0.78, "change_in_a_larger_supercell_eV": -0.03}]}}}}, "HSE06": {"method": {"name": "HSE06 supercell at one k-point, with the atoms relaxed from where r²SCAN left them after a search in PBEsol, and corrected for its size, with r²SCAN's changes of energy in a larger supercell of 96 atoms", "program": "Our DFT code, after the semilocal runs in VASP 6.6.1, with our own scripts for the search, the relaxations and the size correction", "known_error": "As it's run here, against 18 measured levels of s and p elements on a site (13 in Si or Ge), this method was 0.08 eV off on average, or 9% of the gap (36% at worst), and mostly too high, where guessing mid-gap is 32% off. That passed our mark. The tests of the method as it's run here weren't blind: the calculation, and our rules for which values count, were refined after results on those cases had been seen, though nothing was fitted to them."}, "values": {"host_band_gap_eV": 3.03, "stable_charges": [2, 0], "transition_levels": [{"charges": "+2/0", "above_valence_band_eV": 2.15, "below_conduction_band_eV": 0.89}]}}, "DD-RSH-CAM": {"method": {"name": "DD-RSH-CAM supercell at one k-point, with the atoms relaxed from where r²SCAN left them after a search in PBEsol, and corrected for its size, with r²SCAN's changes of energy in a larger supercell of 96 atoms", "program": "Our DFT code, after the semilocal runs in VASP 6.6.1, with our own scripts for the search, the relaxations and the size correction", "known_error": "As it's run here, against 16 measured levels of s and p elements on a site (13 in Si or Ge), this method was 0.10 eV off on average, or 10% of the gap (42% at worst), and mostly too high, where guessing mid-gap is 31% off. That passed our mark. It gave no value for 2 more. The tests of the method as it's run here weren't blind: the calculation, and our rules for which values count, were refined after results on those cases had been seen, though nothing was fitted to them."}, "values": {"host_band_gap_eV": 3.71, "stable_charges": [2, 0, -1], "transition_levels": [{"charges": "+2/0", "above_valence_band_eV": 2.59, "below_conduction_band_eV": 1.12}, {"charges": "0/-1", "above_valence_band_eV": 3.68, "below_conduction_band_eV": 0.03}]}}}, "agreement": "The functionals r²SCAN, HSE06 and DD-RSH-CAM agree that this defect can turn positive (a donor level), but not on whether it can also turn negative (an acceptor level): in r²SCAN and HSE06 it is stable at a charge of +2 and 0; in DD-RSH-CAM at +2, 0 and −1. A level counts here however deep it is, and needn't dope the crystal. Further charges may be stable in r²SCAN. The one level that can be compared is (+2/0): r²SCAN, HSE06 and DD-RSH-CAM put it 69%, 71% and 70% of the way up their gaps, and differ by 2% of the gap. These results aren't independent: the hybrids start from r²SCAN's structures and spins, or from each other's, and try no other charge, and r²SCAN takes HSE06's band edges.", "formation_energy_from_the_elements_in_mid_gap": {"about": "The guest comes from its element at 0 K, and any atom that it replaces returns to its own, so no compound limits their chemical potentials. The Fermi level is in the middle of HSE06's gap, and each method has its own lowest charge there. The elements have r²SCAN's structures and magnetic orders in each method, but for weak moments and moves worth under 0.05 eV, and any change that r²SCAN found in a larger supercell is added in each. Unless it's noted otherwise, the r²SCAN and rev-vdW-DF2 values are VASP's, shifted by our DFT code's difference from it on single points in r²SCAN. The HSE06 value comes from the same code and supercells as its levels, with no dispersion forces. The rev-vdW-DF2 value comes from single points in VASP on r²SCAN's structures and spins, at each charge within 0.5 eV of the lowest in r²SCAN. HSE06's and rev-vdW-DF2's formation energies haven't been checked against measurements.", "r²SCAN": {"program": "VASP, shifted towards our DFT code", "charge": 2, "energy_eV": 2.1}, "HSE06": {"program": "our DFT code", "charge": 2, "energy_eV": 2.03, "by_charge_with_fermi_level_at_valence_band_top_eV": {"+2": -1.0, "0": 3.29}}, "rev-vdW-DF2": {"program": "VASP, shifted towards our DFT code", "charge": 2, "energy_eV": 1.89}, "agreement": {"on_the_sign": "they agree", "spread_eV": 0.21, "spread_as_percent_of_the_mean_size": 10}}, "explaining_quantities": {"about": "These are for the first supercell, and the charges that came out stable, except those whose energy is only an estimate. Each functional relaxes from the last one's structure, and stops once it's predicted to gain under 8 meV more (16 in r²SCAN, after its first step), so distances may be a few hundredths of an Å off its own minimum, or still the last one's. One k-point can split bonds that should be equal, by as much as 6% for a soft centre in a narrow gap, and so a splitting of that size doesn't show a real distortion. A guest's move off its site may be false too. Orbitals are Kohn–Sham ones at the supercell's one k-point, which misses the band edges, and count from that functional's own valence-band top with no correction for the cell's charge, so they aren't transition levels. The nearest atoms needn't all be bonded.", "host_band_edges_on_r²SCAN's_structure_with_the_mean_potentials_aligned": {"r²SCAN": {"valence_band_top_eV": 0.0, "conduction_band_bottom_eV": 2.4}, "HSE06": {"valence_band_top_eV": -0.42, "conduction_band_bottom_eV": 2.62}}, "host_static_permittivity_in_r²SCAN_principal_values": [8.8, 8.8, 8.8], "r²SCAN": {"moments_and_shares": "within VASP's atomic spheres", "nearest_atoms_of_the_replaced_atom_Å": {"S": [2.34, 2.34, 2.34], "Se": [2.42]}, "by_charge": {"+2": {"nearest_atoms_Å": {"S": [2.17, 2.17, 2.17], "Se": [2.29]}, "guest_off_its_site_Å": 0.03, "largest_move_of_a_host_atom_Å": 0.19, "the_cell's_moment_μB": 0, "highest_filled_orbital": {"eV": -0.6, "percent_on_the_guest": 0}, "lowest_empty_orbital": {"eV": 2.91, "percent_on_the_guest": 28}}, "0": {"no_atom_moved_in_this_functional": true, "nearest_atoms_Å": {"S": [2.48, 2.48, 2.52], "Se": [2.58]}, "guest_off_its_site_Å": 0.47, "largest_move_of_a_host_atom_Å": 0.32, "the_cell's_moment_μB": 0, "highest_filled_orbital": {"eV": 1.24, "percent_on_the_guest": 26}, "lowest_empty_orbital": {"eV": 3.02, "percent_on_the_guest": 31}}}}, "HSE06": {"moments_and_shares": "Hirshfeld's and Voronoi's, in our DFT code", "nearest_atoms_of_the_replaced_atom_Å": {"S": [2.34, 2.34, 2.34], "Se": [2.42]}, "by_charge": {"+2": {"nearest_atoms_Å": {"S": [2.16, 2.17, 2.17], "Se": [2.29]}, "guest_off_its_site_Å": 0.04, "largest_move_of_a_host_atom_Å": 0.2, "the_cell's_moment_μB": 0, "highest_filled_orbital": {"eV": -0.62, "percent_on_the_guest": 0}, "lowest_empty_orbital": {"eV": 3.62, "percent_on_the_guest": 20}}, "0": {"nearest_atoms_Å": {"S": [2.45, 2.45, 2.51], "Se": [2.53]}, "guest_off_its_site_Å": 0.47, "largest_move_of_a_host_atom_Å": 0.37, "the_cell's_moment_μB": 0, "highest_filled_orbital": {"eV": 1.42, "percent_on_the_guest": 28}, "lowest_empty_orbital": {"eV": 3.73, "percent_on_the_guest": 28}}}}, "DD-RSH-CAM": {"moments_and_shares": "Hirshfeld's and Voronoi's, in our DFT code", "nearest_atoms_of_the_replaced_atom_Å": {"S": [2.34, 2.34, 2.34], "Se": [2.42]}, "by_charge": {"+2": {"nearest_atoms_Å": {"S": [2.14, 2.15, 2.15], "Se": [2.26]}, "guest_off_its_site_Å": 0.03, "largest_move_of_a_host_atom_Å": 0.22, "the_cell's_moment_μB": 0, "highest_filled_orbital": {"eV": -0.61, "percent_on_the_guest": 0}, "lowest_empty_orbital": {"eV": 4.3, "percent_on_the_guest": 19}}, "0": {"nearest_atoms_Å": {"S": [2.43, 2.43, 2.49], "Se": [2.52]}, "guest_off_its_site_Å": 0.53, "largest_move_of_a_host_atom_Å": 0.43, "the_cell's_moment_μB": 0, "highest_filled_orbital": {"eV": 1.56, "percent_on_the_guest": 29}, "lowest_empty_orbital": {"eV": 4.33, "percent_on_the_guest": 27}}, "-1": {"nearest_atoms_Å": {"S": [2.43, 2.43, 2.47], "Zn": [2.87, 3.02]}, "guest_off_its_site_Å": 0.89, "largest_move_of_a_host_atom_Å": 0.29, "the_cell's_moment_μB": 1, "moment_on_the_guest_μB": 0.41, "highest_filled_orbital": {"eV": 2.78, "percent_on_the_guest": 38}, "lowest_empty_orbital": {"eV": 4.54, "percent_on_the_guest": 30}}}}}, "structure": {"host": {"relaxed_in": "r²SCAN", "relaxed_by": "our DFT code", "cell": {"a": 5.459}, "sites": [["Zn", "4e", 0.2564, 0.2564, 0.2564], ["Se", "1a", 0, 0, 0], ["S", "3c", 0, 0.5, 0.5]], "starting_structure": "an ordered model of a disordered alloy, made by putting other elements into a structure from the Materials Project or the Crystallography Open Database and relaxing it with the learned potential PET-OMat"}, "defect_in_r²SCAN": {"supercell_vectors_Å": [[-5.459, -5.459, 5.459], [-5.459, 5.459, 5.459], [-5.459, 0.0, -10.918]], "the_16_nearest_atoms_from_the_guest_by_charge_Å": {"+2": [["S", 1.24, -1.27, 1.24], ["S", 1.25, 1.24, -1.27], ["S", -1.28, 1.24, 1.24], ["Se", -1.32, -1.32, -1.32], ["Zn", 0.09, 2.7, 2.69], ["Zn", 2.69, 2.71, 0.1], ["Zn", 2.71, 0.11, 2.7], ["Zn", -0.07, 2.69, -2.8], ["Zn", 2.71, -2.8, -0.06], ["Zn", -2.81, 2.7, -0.08], ["Zn", -0.06, -2.81, 2.71], ["Zn", 2.69, -0.06, -2.84], ["Zn", -2.83, -0.07, 2.7], ["Zn", -2.83, -2.8, 0.07], ["Zn", 0.06, -2.8, -2.83], ["Zn", -2.82, 0.08, -2.82]], "0": [["S", 1.09, 1.18, -1.88], ["S", -1.89, 1.17, 1.1], ["S", 1.16, -1.92, 1.15], ["Se", -1.5, -1.47, -1.5], ["Zn", 2.36, -0.31, 2.36], ["Zn", -0.33, 2.39, 2.37], ["Zn", 2.37, 2.4, -0.31], ["Zn", 2.4, -0.26, -3.13], ["Zn", -3.13, -0.28, 2.42], ["Zn", 2.45, -3.17, -0.28], ["S", 1.03, 1.05, 3.74], ["Zn", -0.27, -3.18, 2.45], ["Zn", -0.33, 2.46, -3.18], ["Zn", -3.19, 2.47, -0.31], ["S", 3.76, 1.07, 1.05], ["S", 1.04, 3.77, 1.05]]}}}, "notes": {"on all the methods": ["Charges from +2 to −4 were calculated, in a supercell of 48 atoms whose images lie 9.5 Å apart. There, at one mean-value k-point, away from Γ, VASP relaxed 85 defect structures with PBEsol, and then, with r²SCAN, the best at each charge that the defect held. A relaxation stops, often at its first step in the second functional, once it is predicted to gain under 4 meV more in the first or 8 meV in the second (16 after its first step), and that gain is counted. One that runs out of steps may have up to 50 meV left. The size correction (after Kumagai and Oba) uses a static permittivity of 8.8. Of the structures in PBEsol, 44 began from random distortions, at charges of +2, +1, 0, −1 and −2. Where PBEsol left other forms near the best there, the lowest few were relaxed in r²SCAN too. Last, twelve in PBEsol began from the best structure of a nearby charge. That stage found no clearly lower state that is counted.", "At a charge of −4 at least one starting structure didn't settle, or moved atoms too far out for this cell, and is left out.", "At a charge of −2 the larger supercell changed the energy by far more than is usual, so the two cells may have relaxed to different structures, and the energies and levels there are less sure.", "Only the nearest neighbours are listed, so longer bonds may be left out.", "Every value leaves out spin–orbit coupling, which in r²SCAN narrows the host's gap by 0.05 eV (2%).", "The host was relaxed with its symmetry kept. On a coarser k-mesh that both codes took, VASP's gap with the supercell's PAW files differs from our DFT code's in HSE06 by −0.020 eV (−0.7%), and in DD-RSH-CAM by −0.018 eV (−0.5%).", "DD-RSH-CAM's share of exact exchange comes from the electronic permittivity in r²SCAN, and wasn't made self-consistent. Fitted to the screening in the random-phase approximation on r²SCAN's bands, its inverse range is 1.28 Å⁻¹.", "The search can still miss a lower structure. In 91 settled defects of a random sample, twelve further random starting structures at each charge that they held lowered the least energy at some Fermi level by over 0.1 eV in 11, in r²SCAN's first supercell. The median of those falls was 0.4 eV (17% of the gap), and the largest 1.9 eV. Counting unstable charges too, 27 of 424 states fell by over 0.1 eV. This record's values include no such further random structures.", "To scale any error here, 0.1 eV is 3.3% of this crystal's gap in HSE06. The tests and other runs of ours that the methods' notes cite mostly used earlier builds of the programs."], "on r²SCAN": ["Aligned by the mean electrostatic potential, HSE06's valence-band top lies 0.42 eV below r²SCAN's, and its conduction-band bottom 0.22 eV above r²SCAN's, whose gap is 2.40 eV with the supercell's settings. Unless it is said below, a deep level stays put while those edges move, so its depth changes by that edge's shift.", "With r²SCAN, VASP also relaxed the states that are stable or nearly so in a larger supercell, of 96 atoms whose images lie 13.4 Å apart, and corrected them likewise. That changed their energies by −0.04 eV at +2, −0.06 eV at +1, −0.09 eV at 0, −0.06 eV at −1 and +0.66 eV at −2. The results include those changes, while the structures and the relaxation that follows a capture are the first cell's. Any other charge takes the change of the nearest one that was repeated. Counting from the valence-band top, the first cell alone gave (+2/0) at 2.10 eV.", "The level (+2/0) takes more than one electron at once, but there the charge +1 lies 0.07 eV higher, so near that a negative U isn't shown. No negative state was found to be stable in the gap (though the crossing (0/−1) lies only 0.09 eV inside the conduction band).", "At a charge of +2, it has 3 S at 2.17 Å and 1 Se at 2.29 Å, where Zn had 3 S at 2.34 Å and 1 Se at 2.42 Å. At a charge of 0, it has 3 S at 2.48 to 2.52 Å and 1 Se at 2.58 Å, where Zn had 3 S at 2.34 Å and 1 Se at 2.42 Å, and lies 0.5 Å off the site.", "These energies put the crystal 8 meV per atom above its competing phases of other formulas, which is within the functional's error, so it is taken as level with them, which narrows the chemical potentials' range or fixes them.", "At a charge of 0 the defect can capture a hole from the valence-band top, which frees 2.00 eV. The atoms then move, by 3.4 amu^½ Å in mass-weighted distance, and give 0.78 eV to phonons, so the emission peaks at 1.22 eV. Of that relaxation, 0.11 eV is the correction for the cell's size, mostly for the ions' polarisation beyond it. The motion and its forces are only those within the cell. By the forces that set off that motion, the phonons' mean energy is 31 meV, and so the Huang–Rhys factor is 25. That makes the band 0.37 eV wide at half its height in the cold, and 0.50 eV at 300 K. The two states' parabolas cross 0.48 eV up, which is the classical barrier to capture without light. Any error in HSE06's gap passes into these energies. This capture is at the level (+1/0), 2.00 eV above the valence-band top and 1.03 eV below the conduction-band bottom. That isn't among the levels above, since the state at a charge of +1 misses being stable by 0.07 eV where it comes nearest. In that state, with one unpaired electron and 84% of the atoms' spin on one Si and three S, it has 3 S at 2.34 Å and 1 Se at 2.39 Å, where Zn had 3 S at 2.34 Å and 1 Se at 2.42 Å. Stiff modes rule the phonons' mean energy, so the Huang–Rhys factor is a lower bound. In our tests of an earlier version of this method in GaN, emission peaks were 0.15 to 0.9 eV too low, or 4 to 26% of its gap.", "With the Fermi level at the valence-band top, the formation energy is 13.08 eV at a charge of −3 and 16.33 eV at −4. By these runs those charges are never stable, and in a larger cell the defect may not keep them.", "With the Fermi level less than 0.88 eV above the valence-band top its energy is below zero, so it would form until it had pushed the Fermi level back.", "HSE06 often makes so wide a gap too narrow, by a few tenths of an eV or, in the widest, by over 2 eV, so levels may lie further from one edge or both than is given, and one just inside the true gap may be missed. The edges' error also passes into the formation energies of charged states, and of those with a shallow or localised carrier.", "The chemical potentials rest on energies at 0 K in r²SCAN, by our DFT code, of the elements, the host and any competing phases, each relaxed within its symmetry and searched for lower magnetic states in small cells. Those phases were picked from lists of known and predicted crystals by earlier calculations and learned potentials' estimates, so one may have been missed. Unmeasured cells that seem to be only the host with a little of the guest weren't counted."], "on HSE06": ["Our DFT code then relaxed the perfect cell and seven of the defect's structures in HSE06, on the same lattice. The perfect cell's atoms hardly moved. The valence-band top and the gap of 3.03 eV are HSE06's by our DFT code for the crystal's own cell, whose atoms were relaxed likewise, but on a k-mesh and with its symmetry kept. That hardly changed the gap.", "At each structure's end our DFT code searched for a lower electronic state, with the net spin free. The atoms were held in that search, so it can miss a state that is lower only once they have moved. For the states that count it found none more than 0.03 eV lower.", "With r²SCAN, VASP also relaxed the states that are stable or nearly so in a larger supercell, of 96 atoms whose images lie 13.4 Å apart, and corrected them likewise. That changed their energies by −0.04 eV at +2, −0.06 eV at +1, −0.09 eV at 0, −0.06 eV at −1 and +0.66 eV at −2. HSE06 wasn't run in that cell, and its energies at those charges are given the same changes. Any other charge takes the change of the nearest one that was repeated.", "As the Fermi level rises through the gap, the defect's charge goes from +2 to 0. (+2/0) lies 2.15 eV above the valence-band top and 0.89 eV below the conduction-band bottom. It takes more than one electron at once (negative U), and there the charge +1 lies 0.14 eV higher. No negative state was found to be stable in the gap (though the crossing (0/−1) lies only 0.20 eV inside the conduction band).", "Counting from the valence-band top, the study from r²SCAN's energies, in the same gap, has (+2/0) at 2.08 eV.", "At a charge of +2, it has 3 S at 2.17 Å and 1 Se at 2.29 Å, where Zn had 3 S at 2.34 Å and 1 Se at 2.42 Å. At a charge of 0, it has 3 S at 2.45 to 2.51 Å and 1 Se at 2.53 Å, where Zn had 3 S at 2.34 Å and 1 Se at 2.42 Å, and lies 0.5 Å off the site.", "The defect's own relaxation in HSE06 gained 0.00 eV at +2, 0.01 eV at +1, 0.01 eV at 0, 0.01 eV at −1, 0.01 eV at −2, 0.02 eV at −3 and 0.02 eV at −4.", "The following capture's numbers are only for information, and aren't settled, since one of its two states isn't counted as stable. At a charge of 0 the defect can capture a hole from the valence-band top, which frees 2.01 eV. The atoms then move, by 3.6 amu^½ Å in mass-weighted distance, and give 0.80 eV to phonons, so the emission peaks at 1.21 eV. Of that relaxation, 0.12 eV is the correction for the cell's size, mostly for the ions' polarisation beyond it. The motion and its forces are only those within the cell. By the forces that set off that motion, the phonons' mean energy is 32 meV, and so the Huang–Rhys factor is 25. That makes the band 0.38 eV wide at half its height in the cold, and 0.51 eV at 300 K. The two states' parabolas cross 0.45 eV up, which is the classical barrier to capture without light. Any error in HSE06's gap passes into these energies. This capture is at the level (+1/0), 2.01 eV above the valence-band top and 1.02 eV below the conduction-band bottom. That isn't among the levels above, since the state at a charge of +1 misses being stable by 0.14 eV where it comes nearest. In that state, with one unpaired electron and 76% of the atoms' spin on one Si and three S, it has 3 S at 2.32 Å and 1 Se at 2.37 Å, where Zn had 3 S at 2.34 Å and 1 Se at 2.42 Å.", "HSE06 often makes so wide a gap too narrow, by a few tenths of an eV or, in the widest, by over 2 eV, so levels may lie further from one edge or both than is given, and one just inside the true gap may be missed."], "on DD-RSH-CAM": ["Our DFT code then relaxed the perfect cell and seven of the defect's structures in DD-RSH-CAM, on the same lattice. The perfect cell's atoms hardly moved. The valence-band top and the gap of 3.71 eV are DD-RSH-CAM's by our DFT code for the crystal's own cell, whose atoms were relaxed likewise, but on a k-mesh and with its symmetry kept. That widened the gap by 0.01 eV. DD-RSH-CAM's share of exact exchange falls from 100% at short range to 18% at long range, which is the inverse of the crystal's electronic permittivity, and is half way between at 0.4 Å.", "At each structure's end our DFT code searched for a lower electronic state, with the net spin free. The atoms were held in that search, so it can miss a state that is lower only once they have moved. For the states that count it found none more than 0.03 eV lower.", "With r²SCAN, VASP also relaxed the states that are stable or nearly so in a larger supercell, of 96 atoms whose images lie 13.4 Å apart, and corrected them likewise. That changed their energies by −0.04 eV at +2, −0.06 eV at +1, −0.09 eV at 0, −0.06 eV at −1 and +0.66 eV at −2. DD-RSH-CAM wasn't run in that cell, and its energies at those charges are given the same changes. Any other charge takes the change of the nearest one that was repeated.", "As the Fermi level rises through the gap, the defect's charge goes from +2 to 0, then −1. (+2/0) lies 2.59 eV above the valence-band top and 1.12 eV below the conduction-band bottom. It takes more than one electron at once (negative U), and there the charge +1 lies 0.13 eV higher. (0/−1) lies 3.68 eV above the valence-band top and 0.03 eV below the conduction-band bottom.", "Counting from the valence-band top, the study from r²SCAN's energies, in HSE06's gap of 3.0 eV, has (+2/0) at 2.08 eV. That puts (+2/0) 0.96 eV below HSE06's conduction-band bottom.", "At a charge of +2, it has 3 S at 2.15 Å and 1 Se at 2.26 Å, where Zn had 3 S at 2.34 Å and 1 Se at 2.42 Å. At a charge of 0, it has 3 S at 2.43 to 2.49 Å and 1 Se at 2.52 Å, where Zn had 3 S at 2.34 Å and 1 Se at 2.42 Å, and lies 0.5 Å off the site. At a charge of −1, with one unpaired electron and 41% of the atoms' spin on one Si, it has 3 S at 2.43 to 2.47 Å, 1 Zn at 2.87 Å and 1 Se at 3.05 Å, where Zn had 3 S at 2.34 Å and 1 Se at 2.42 Å, and lies 0.9 Å off the site.", "The defect's own relaxation in DD-RSH-CAM gained 0.01 eV at +2, 0.04 eV at +1, 0.04 eV at 0, 0.03 eV at −1, 0.06 eV at −2, 0.07 eV at −3 and 0.08 eV at −4.", "The following capture's numbers are only for information, and aren't settled, since one of its two states isn't counted as stable. At a charge of 0 the defect can capture a hole from the valence-band top, which frees 2.46 eV. The atoms then move, by 3.5 amu^½ Å in mass-weighted distance, and give 0.90 eV to phonons, so the emission peaks at 1.56 eV. Of that relaxation, 0.12 eV is the correction for the cell's size, mostly for the ions' polarisation beyond it. The motion and its forces are only those within the cell. By the forces that set off that motion, the phonons' mean energy is 34 meV, and so the Huang–Rhys factor is 27. That makes the band 0.41 eV wide at half its height in the cold, and 0.54 eV at 300 K. The two states' parabolas cross 0.68 eV up, which is the classical barrier to capture without light. Any error in DD-RSH-CAM's gap passes into these energies. This capture is at the level (+1/0), 2.46 eV above the valence-band top and 1.24 eV below the conduction-band bottom. That isn't among the levels above, since the state at a charge of +1 misses being stable by 0.13 eV where it comes nearest. In that state, with one unpaired electron and 76% of the atoms' spin on one Si and three S, it has 3 S at 2.28 Å and 1 Se at 2.36 Å, where Zn had 3 S at 2.34 Å and 1 Se at 2.42 Å, and lies 0.3 Å off the site.", "The level (0/−1) lies so near the conduction-band bottom that the charge −1 may not be stable."]}, "run_times": ["HSE06 single point, with a search for lower states, in our DFT code, 2 runs (48 atoms): 111 to 129 s each on 8 vCPUs (AMD EPYC).", "HSE06 relaxation, with a search for lower states, in our DFT code, 8 runs (48 atoms): 55 to 528 s each on 8 vCPUs (AMD EPYC, Intel Xeon).", "HSE06 band edges of the host in our DFT code (8 atoms): 5 s on 16 vCPUs (AMD EPYC).", "HSE06 relaxation of the host's own cell in our DFT code (8 atoms): 12 s on 8 vCPUs (AMD EPYC).", "HSE06 band edges of the host in our DFT code (8 atoms): 9 s on 8 vCPUs (AMD EPYC).", "DD-RSH-CAM single point, with a search for lower states, in our DFT code, 2 runs (48 atoms): 128 to 134 s each on 8 vCPUs (AMD EPYC).", "DD-RSH-CAM relaxation, with a search for lower states, in our DFT code, 8 runs (48 atoms): 63 to 501 s each on 8 vCPUs (AMD EPYC, Intel Xeon).", "DD-RSH-CAM band edges of the host in our DFT code (8 atoms): 8 s on 16 vCPUs (AMD EPYC).", "DD-RSH-CAM relaxation of the host's own cell in our DFT code (8 atoms): 11 s on 8 vCPUs (AMD EPYC).", "DD-RSH-CAM band edges of the host in our DFT code (8 atoms): 12 s on 8 vCPUs (AMD EPYC).", "HSE06 single point of a reference in our DFT code, 2 runs (2 atoms): 7 to 15 s each on 8 vCPUs (AMD EPYC).", "r²SCAN single point, with a search for lower states, in our DFT code, 3 runs (48 atoms): 29 to 43 s each on 8 vCPUs (AMD EPYC).", "r²SCAN single point of a reference in our DFT code, 2 runs (2 atoms): 3 to 4 s each on 8 vCPUs (AMD EPYC).", "G₀W₀ of the host in our DFT code (8 atoms): 8 s on 16 vCPUs (AMD EPYC).", "G₀W₀ of a doped supercell in our DFT code, 2 runs (48 atoms): 115 to 130 s each on 16 vCPUs (AMD EPYC)."]}